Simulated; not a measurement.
{"fragment": "CH3", "formula": "CH3", "covered_by": "Cl*, 7 in the cell, or 7.5 a nm²", "face": "NiAl(110)", "about": "Part of a network of reactions for the thermal atomic layer deposition of NiAl on itself. The slab was cut from the crystal at rev-vdW-DF2's lattice (a = 2.881 Å), and is 6.2 Å thick, with its lowest 50% of atoms held and Al and Ni outermost. In rev-vdW-DF2 it had the lowest surface energy of 8 endings of 5 low-index faces that aren't polar, each in its smallest cell, at chemical potentials midway between those of the film's equilibria with its two neighbouring solids. In rev-vdW-DF2's tests of this slab with Cl, CO and an adatom, a finer k-mesh than the energies' moved an energy of adsorption by up to 0.02 eV (1.2%), a wider cell (where the site was the same) by 0.01 eV (1.1%), and more held layers by 0.04 eV (2.9%), where the percentages are of those energies' mean size.", "method": "Plane-wave PAW DFT in our DFT code. rev-vdW-DF2 made the structures and vibrations, from starts that learned potentials proposed, and r²SCAN+rVV10, optB88-vdW and RPBE are single points on those structures. optB88-vdW is close kin to rev-vdW-DF2, so their agreement shows little. RPBE has no dispersion, so it binds large fragments too weakly, to the slab and to each other. A star marks what is adsorbed. Energies are electronic, with no zero-point energy unless they say so. PET-MAD ran with D3 dispersion. The slab is Al32Ni32, with its lowest 32 atoms held, in a cell of 0.94 nm² by 22.5 Å, with a dipole correction. Its k-mesh is 2×2 shifted for structures and 3×3 for energies, which are extrapolated from a Gaussian smearing of 0.2 eV. Each energy had a search for lower electronic states. rev-vdW-DF2's also tested for a magnet, and the other methods have spin only where it found one. In a bond or a structure the slab's atoms are marked (s) and the layer's (l), and z is from the slab's highest atom under the layer alone. Atoms count as bonded within 1.22 times the sum of their covalent radii plus 0.1 Å, and hollows of different stacking aren't told apart. Wavenumbers are with the slab held still, so by the reduced mass the stretch of a bond to one of its atoms is too low, by up to about half where that atom is much the lighter. The layer is held still too, so the stretch of a heavy atom's bond to one of its light atoms can be several times too low. The layer's copies are spectators, and whatever the equation names is added to them. Every structure has that same count, which stay whole on the slab but are arranged anew, and its energy is taken against the layer alone, as its own search arranged it, which needn't be the lowest way. What is added can squeeze the spectators into the rest of a small cell, which can cost more than on a wide face at this coverage. Only a metal atom that is added, bare or in a complex, may bond to spectators, and not if one of its ligands is their like. Any other bond to one counts as another species, and so as another step. Whether such a layer would form, or last at a process's temperature, isn't tested here.", "the_layer_alone_in_rev-vdW-DF2": {"copies_by_their_bonds": {"Cl to 2 Al and 1 Ni": 7}}, "known_errors": ["Against 9 binding energies of H, O and small molecules on Ru, Rh and Ir, derived from measurements, the mean absolute error was 0.33 eV (29% of the mean size) in rev-vdW-DF2, 0.49 (43%) in r²SCAN+rVV10, 0.33 (29%) in optB88-vdW and 0.29 (25%) in RPBE. In rev-vdW-DF2, all of them were too strong. RPBE's error is mostly that of NH₃ and two alkanes, which it binds too weakly or not at all. In rev-vdW-DF2, 7 differences between them of over 0.2 eV (0.61 on average) were 25% off, and 100% had the right sign. So rev-vdW-DF2 missed our pass mark (0.2 eV and 25%, with differences under 50% off and 85% right in sign). Trends between faces are barely tested. No measured case had a halogen, a precursor or a large ligand, or was on Mo or a compound.", "That check is of clean faces. Among spectators only two values were checked, water's binding among O on Ru and CO's barrier to burning among O on Rh (with 0.44 of a layer, against the measured 0.5), and the mean absolute error was 0.18 eV (20% of the mean size) in rev-vdW-DF2, 0.33 (37%) in r²SCAN+rVV10, 0.18 (21%) in optB88-vdW and 0.27 (30%) in RPBE. These are too few for a pass.", "A lower arrangement may exist. A fragment that is no step's reactant has seldom had such a start.", "Of 161 random states and tops on covered faces, a search twice as long from another seed found one lower by over 0.1 eV for 29 (18%), by 1.12 eV at most, and only a higher one for 25. It found one for 1 of the 2 that had none.", "In 14 random cases with no spin in the narrower cells, VASP's r²SCAN+rVV10 gave the saddles' heights over their two ends within 0.008 eV of this program's on average (1.0% of their mean size), and 0.04 eV at worst."], "search": "The learned potential PET-MAD relaxed 56 starts, and then 32 changes to the lowest. Some were set aside, as a spectator rose out of contact with the slab (2 starts); it bonded to a spectator (2 starts). Another learned potential relaxed the lowest again. DFT relaxed 3 of the proposed structures.", "reaction": "CH3(g) → CH3*", "its_energy_eV": {"covered": {"rev-vdW-DF2": -1.88, "r²SCAN+rVV10": -1.83, "optB88-vdW": -1.83, "RPBE": -1.19, "range": "0.69 eV, 41% of their mean size (0.05 eV without RPBE)", "signs": "agree"}, "clean": {"rev-vdW-DF2": -1.69, "r²SCAN+rVV10": -1.69, "optB88-vdW": -1.59, "RPBE": -1.12}}, "rise_from_the_clean_face_eV": {"rev-vdW-DF2": -0.2, "r²SCAN+rVV10": -0.14, "optB88-vdW": -0.24, "RPBE": -0.07, "range": "0.17 eV, 105% of their mean size (0.10 eV without RPBE)", "signs": "agree"}, "in_rev-vdW-DF2": {"bonded": "C to 1 Ni", "bonded_on_the_clean_face": "C to 1 Al and 2 Ni", "bonds_to_the_slab_Å": {"C1–Ni(s)": [2.08]}, "own_bonds_Å": {"C1–H2": 1.1, "C1–H3": 1.1, "C1–H4": 1.1}, "bader_charge_e": -0.37, "bader_charges_e": {"C1": -0.41, "H2": 0.04, "H3": 0.0, "H4": -0.0}, "work_function_eV": {"the_layer_alone": 5.04, "with_it": 4.93}, "wavenumbers_cm-1": "86 139 176 372 602 713 1214 1379 1395 2922 2979 3010", "to_the_nearest_spectators_Å": ["H4–Cl(l) 2.65", "H3–Cl(l) 2.67", "H2–Cl(l) 2.73"], "structure_Å": "C1 0.00 0.00 1.74; H2 -0.79 0.62 2.18; H3 -0.13 -1.01 2.16; H4 0.95 0.38 2.17; Ni(s) -0.52 0.36 -0.24; Cl(l) 3.50 0.95 1.76; Cl(l) 0.28 -3.61 1.76; Cl(l) -3.02 2.14 1.78"}, "run_times": ["a search for a fragment's layers with the learned potential PET-MAD (80 atoms): 1,263 s on 16 vCPUs (AMD EPYC).", "anneals by molecular dynamics, and relaxations with a learned potential, and not DFT (71 atoms): 109 s on one shared H100.", "relaxations with a learned potential, and not DFT, 2 runs (71 to 75 atoms): 1 to 2 s each on one shared H100.", "rev-vdW-DF2 relaxation of a slab in our DFT code, 7 runs (71 to 75 atoms): 41 to 274 s each on 16 vCPUs (AMD EPYC, Intel Xeon).", "rev-vdW-DF2 single point on a slab in our DFT code, with a search for lower electronic states, 3 runs (71 to 75 atoms): 35 to 379 s each on 16 vCPUs (AMD EPYC, Intel Xeon).", "a search for a fragment's poses with the learned potential PET-MAD (68 atoms): 103 s on 16 vCPUs (AMD EPYC).", "a search for a fragment's poses among spectators with the learned potential PET-MAD (75 atoms): 163 s on 16 vCPUs (AMD EPYC).", "r²SCAN+rVV10 single point on a slab in our DFT code, with a search for lower electronic states, 2 runs (71 to 75 atoms): 74 to 96 s each on 16 vCPUs (AMD EPYC).", "optB88-vdW single point on a slab in our DFT code, with a search for lower electronic states, 2 runs (71 to 75 atoms): 33 to 45 s each on 16 vCPUs (AMD EPYC, Intel Xeon).", "RPBE single point on a slab in our DFT code, with a search for lower electronic states, 2 runs (71 to 75 atoms): 26 to 41 s each on 16 vCPUs (AMD EPYC).", "rev-vdW-DF2 force constants of an adsorbate by finite differences in our DFT code (75 atoms): 277 s on 16 vCPUs (AMD EPYC)."]}